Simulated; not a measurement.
{"formula": "LaNiTeO6", "space_group": "C2", "property": "dielectric response", "method": {"name": "r²SCAN+U (U = 2.4 eV on Ni) finite displacements for the vibrations and the Born charges, by forces and Berry phases, and HSE06 perturbation theory for the electronic permittivity, at 0 K, in its magnetic order", "program": "dft", "known_error": "In our tests of this method on magnetic insulators in which HSE06 gave a value, most of them with a U, the electronic permittivity was typically 5% from the measured one (12 crystals, whose mean errors reached 10%), and the static one typically 7% (15, many measured at room temperature, whose mean errors reached 21%)."}, "notes": ["Perturbation theory here doesn't take r²SCAN with spin, so the electronic permittivity is HSE06's, on the same structure.", "The indices and the reflectance, at normal incidence, hold well below the gap and above the vibrations, and the polarisability is by Clausius and Mossotti's relation. A single permittivity is a mean over directions, and the single index and the reflectance follow from the mean electronic permittivity. The principal indices are listed lowest first, and the birefringence is their spread.", "Tensors have x along a and y in the plane of a and b, and a Born tensor is that of the atom at its site's listed position, with a row for each direction of the field. An element's sites are numbered in the structure's order.", "The listed frequencies are harmonic, at Γ and transverse, with each degenerate set given once. Stability away from Γ wasn't calculated.", "The static permittivity is for a cell that keeps its shape, so it leaves out any part from a piezoelectric strain.", "The values leave out spin–orbit coupling.", "The remaining notes are on the crystal's structure and ground state.", "In our tests on oxides, the gap in r²SCAN with a U missed measured ones by 0.5 eV on average, and was about as often too wide as too narrow.", "r²SCAN+U can choose the wrong magnetic order, or give one to a crystal that really has none."], "caution": "Some of these results are doubtful; see the notes after them.", "values": {"static_permittivity": 15.2, "electronic_permittivity": 4.24, "ionic_permittivity": 11.0, "refractive_index": 2.06, "principal_refractive_indices": [1.913, 2.079, 2.176], "birefringence": 0.262, "reflectance_below_the_gap": 0.12, "electronic_polarisability_Å3_per_formula_unit": 14.7, "static_permittivity_tensor": [[17.7, 0, -0.1], [0, 15.4, 0], [-0.1, 0, 12.5]], "electronic_permittivity_tensor": [[4.29, 0, 0.14], [0, 4.73, 0], [0.14, 0, 3.69]], "born_charges_e": [{"site": "La", "mean": 4.65, "tensor": [[3.88, 0, 0.28], [0, 4.42, 0], [-0.05, 0, 5.63]]}, {"site": "Ni", "mean": 2.23, "tensor": [[2.73, 0, -0.2], [0, 2.54, 0], [0, 0, 1.42]]}, {"site": "Te", "mean": 5.18, "tensor": [[6.34, 0, -0.77], [0, 5.73, 0], [0.07, 0, 3.46]]}, {"site": "O1", "mean": -1.81, "tensor": [[-1.75, -0.21, -0.35], [0.1, -2.07, 0.24], [-0.75, 0.15, -1.63]]}, {"site": "O2", "mean": -2.09, "tensor": [[-2.17, 0.09, 0.42], [0.01, -2.18, 0.62], [0.26, 0.86, -1.91]]}, {"site": "O3", "mean": -2.12, "tensor": [[-2.56, -0.54, 0.28], [-0.53, -2.1, -0.83], [0.48, -0.73, -1.71]]}], "infrared_active_frequencies_cm-1": [117, 118, 136, 196, 214, 236, 264, 270, 301, 323, 334, 350, 396, 424, 439, 524, 557, 568, 571, 577, 615, 677, 681, 722], "permittivity_that_each_adds": [2.1, 1.99, 1.72, 0.06, 0.54, 0.2, 0.7, 0.81, 0.18, 0.05, 0.01, 0.2, 0.8, 0.13, 0.02, 0.58, 0.03, 0.1, 0.34, 0.0, 0.26, 0.04, 0.07, 0.02], "other_optical_frequencies_cm-1": [], "highest_polar_longitudinal_frequency_cm-1": 741}, "structure": {"cell": {"a": 5.211, "b": 8.67, "c": 5.25, "beta": 91.53}, "sites": [["La", "2a", 0, 0, 0], ["Ni", "2b", 0, 0.6725, 0.5], ["Te", "2b", 0, 0.336, 0.5], ["O", "4c", 0.1257, 0.509, 0.7034], ["O", "4c", 0.1738, 0.1968, 0.7231], ["O", "4c", 0.1887, 0.8226, 0.6947]], "relaxed_in": "r²SCAN+U (U = 2.4 eV on Ni)", "starting_structure": "a calculated one from the Alexandria database"}, "ground_state": {"method": "r²SCAN+U", "program": "dft", "energy_above_hull_meV_per_atom": 0, "magnetic_order": "ferromagnetic", "kind_of_order_is_decided_in_this_method": false}, "notes_on_the_results": {"notes": ["Of the 11.0 that the ions add to the mean permittivity, 2.10 comes from the vibration at 117 cm⁻¹ (kinetic energy 65% La, 15% O and 13% Te), 1.99 from that at 118 cm⁻¹ (63% La, 19% O and 13% Te) and 1.72 from that at 136 cm⁻¹ (52% La, 35% O and 10% Ni). The polar vibrations' mean frequency, weighted by what each adds and taken over inverse squares, is 158 cm⁻¹.", "The lowest optical vibration's kinetic energy is 65% La, 15% O and 13% Te, and the highest one's 99% O.", "Where the gap without exact exchange is narrow or closed, as it is here, HSE06's electronic permittivity can be far off.", "For comparison, the crystal was relaxed again and calculated wholly in PBEsol, with a U of 6.2 eV on Ni. Its volume there is 0.5% smaller. Its gap on the k-mesh is then 0.59 eV. That gives a mean electronic permittivity of 5.85 and a static one of 17.6, with the lowest vibration at 117 cm⁻¹. That relaxation, and any run in PBEsol with phonons or Berry phases, count in this record's times, but not in its values.", "The remaining notes are on the crystal's structure and ground state.", "The magnetic order is undecided, since the lowest states are too close to rank with confidence.", "The gap depends on the order: in r²SCAN+U and on the same k-points, another state, with opposed spins and no net moment, has a gap that is 0.11 eV wider."]}, "run_times": {"this_property": ["r²SCAN+U finite-difference Γ-point phonons with their ground state (9 atoms, 180 k-points, spin-polarised): 5.2 min on 16 vCPUs (Intel Xeon).", "r²SCAN+U single point with Berry-phase polarisation, 31 runs (9 atoms, 448 k-points, spin-polarised): 17 to 98 s each on 16 vCPUs, summing to 16 min.", "HSE06 single point (9 atoms, 72 k-points, spin-polarised): 28 min on 16 vCPUs (Intel Xeon).", "HSE06 DFPT permittivity and Born charges with their ground state (9 atoms, 72 k-points, further k-points of its own for the field's response, spin-polarised): 2.8 min on 32 vCPUs (AMD EPYC).", "PBEsol+U single point, 5 runs (9 atoms, spin-polarised): from 8 s (45 k-points, light settings) to 33 s (384 k-points) on 4 vCPUs (AMD EPYC), summing to 79 s.", "PBEsol+U search for the lowest filling of the orbitals, 2 runs (9 atoms, 3×3×3 k-mesh, spin-polarised, light settings): 6 to 24 s each on 4 vCPUs (AMD EPYC).", "PBEsol+U relaxation, 2 runs (9 atoms, spin-polarised): 16 s (300 k-points, 2 steps) and 19 s (180 k-points, 8 steps) on 16 vCPUs (AMD EPYC).", "PBEsol+U single point with band energies (9 atoms, 300 k-points, bands at 301 k-points, spin-polarised): 27 s on 16 vCPUs (AMD EPYC).", "PBEsol+U single point with band energies, 2 runs (9 atoms, 300 k-points, spin-polarised): 23 s (bands at 15 k-points) and 36 s (bands at 39 k-points) on 4 vCPUs (AMD EPYC).", "PBEsol+U DFPT Γ-point phonons, permittivity and Born charges with their ground state (9 atoms, 300 k-points, further k-points of its own for the field's response, spin-polarised): 99 s on 16 vCPUs (AMD EPYC).", "Together these used 16 vCPU-hours."]}}